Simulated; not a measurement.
{"formula": "Be", "space_group": "P6_3/mmc", "property": "surface energy and work function", "of": {"face": "(1 0 -1 1)", "termination": "Be, with Be at 0.29 Å beneath it as cut"}, "method": {"name": "r²SCAN on a slab", "program": "dft", "known_error": "In our r²SCAN tests, work functions were 0.2 eV too low on average and up to 0.7 (37 faces of 16 crystals), and five elements' mean surface energies within 21% of measurement; compounds' are untested."}, "notes": ["The surface stress is rough: in our test on one face of a metal, it went from 0.8 to 1.9 N/m with the mesh and the thickness.", "The cut breaks 76.0 Be–Be (2.21 to 2.26 Å) bonds per nm², for the two new faces together.", "The slab is bare and stoichiometric. A learned potential (PET-OMat) chose its cut and starting positions, from which r²SCAN relaxed it. A reconstruction may have been missed, and no other thickness was tried."], "caution": "The crystal's structure or ground state is in some doubt; see the notes after the results.", "structure": {"cell": {"a": 2.261, "c": 3.571}, "sites": [["Be", "2c", "1/3", "2/3", 0.25]], "relaxed_in": "r²SCAN", "starting_structure": "a measured one from the Crystallography Open Database", "slab": {"atoms": 18, "thickness_A": 15.5, "surface_cell": {"a": 2.26, "b": 4.23, "gamma": 74.5}}}, "values": {"surface_energy_J_per_m2": 1.95, "work_function_eV": 5.08, "tensile_surface_stress_averaged_over_directions_N_per_m": 2.2, "outer_atoms_move_out_from_slab_middle_A": {"Be": -0.04}}, "measured": ["The measured work function is 4.98 eV, by photoemission, on an evaporated film (Gustafsson et al., Journal of Physics F: Metal Physics, 1974).", "A measured value depends on the face, and on how clean and flat the surface was.", "Measured on Be (hcp, P63/mmc): mean surface energy 1 J/m².", "Measured on Be (hcp, P63/mmc): work function 4.98 eV.", "Measured on Be (P63/mmc): work function 4.98 eV (thermionic).", "Measured on Be (P63/mmc): work function 5 eV (photoelectric effect)."], "ground_state": {"method": "r²SCAN", "program": "dft", "energy_above_hull_meV_per_atom": 0, "magnetic_order": "none"}, "notes_on_the_results": {"notes": ["The remaining notes are on the crystal's structure and ground state.", "Learned potentials relaxed some other structures of this formula and put them higher, and DFT didn't calculate them, so one may still be lower."]}, "run_times": {"this_property": ["The learned potential PET-OMat, first guess at the structure, which DFT may not use (2 atoms): 9 s on 4 vCPUs (AMD EPYC).", "The learned potential PET-OMat, screening and relaxations of candidate slabs, 3 runs (at most 112 atoms): from 26 s (1 face) to 72 s (12 faces) on 16 vCPUs (AMD EPYC), summing to 2.1 min.", "r²SCAN relaxation in a fixed cell (8 atoms, 256 k-points, cell with vacuum, 4 steps): 7 s on 4 vCPUs (AMD EPYC).", "r²SCAN relaxation in a fixed cell, 2 runs (cell with vacuum, 4 steps): 9 s (16 atoms, 176 k-points) and 13 s (18 atoms, 144 k-points) on 16 vCPUs (AMD EPYC).", "r²SCAN single point, 4 runs: from 5 s (2 atoms, 10,944 k-points) to 20 s (2 atoms, 11,856 k-points) on 4 vCPUs (AMD EPYC), summing to 44 s.", "r²SCAN single point, 2 runs (cell with vacuum): 9 s (16 atoms, 384 k-points) and 17 s (18 atoms, 312 k-points) on 16 vCPUs (AMD EPYC).", "Together these used 51 vCPU-minutes.", "These runs were for 3 cuts of its faces together."]}}